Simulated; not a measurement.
{"molecule": "OsO3", "what": "The cross section and rate for the ionisation of osmium trioxide by electrons, with its polarisability, in the gas", "formula": "O3Os", "about": "Each species is calculated as one molecule in vacuum, in its lowest form found. Molecules are chosen to fill series, and some have never been made.", "series": ["The ions of MO3, in the gas", "The ions of OsOₙ, in the gas", "The ions of OsO3Fₙ, in the gas"], "method": {"structure": "The lowest form found of the neutral, a singlet, from starts that the learned potential OrbMol-v2 proposed. It was relaxed in ωB97X-D3(BJ), in PySCF.", "cross_section": "The binary-encounter-Bethe (BEB) model of Kim and Rudd (Phys. Rev. A 50, 3954), a formula with no fitted constant, on the binding and kinetic energies of Hartree–Fock orbitals from PySCF 2.15.1. Those are in def2-TZVP. The level with the largest share (99%) of the orbital that ωB97X-D3(BJ)'s ion lacks is moved to ωB97M-V's vertical ionisation energy, as is any that lies above that, and the others keep Hartree–Fock's energies, which are often too deep. The rates depend strongly on those levels, so they're rougher than the peak. It's the total over all the ions that a collision gives, but leaves out excitation followed by autoionisation. Orbitals of like energies are listed together. Atoms beyond Ne have that basis uncontracted, and SBKJC core potentials, after Huo and Kim (Chem. Phys. Lett. 319, 576). Ionisation from those cores is left out.", "on_G₀W₀'s_levels": "The same sum, on ωB97X-D3(BJ)'s orbitals in that basis, with their binding energies from PySCF's G₀W₀ (density-fitted, by analytic continuation), and with no level moved. Each estimates a band of the photoelectron spectrum, without spin–orbit coupling, though beyond about 20 eV a real band often breaks up into satellites. Levels that DFT puts deeper than 40 eV only keep DFT's energies, and are marked so. A level's make-up is Löwdin's, in the free atoms' orbitals.", "dipole_and_polarisability": "ωB97M-V without its VV10 term, in PySCF, with all electrons in x2c-TZVPPall and diffuse functions. The polarisability is the electronic part alone, from the dipole in small static fields."}, "checks_against_measurements": ["On 1 measured peak cross section of a transition metal's compound, BEB on Hartree–Fock's levels is off by 0.30 Å² (2.0%), but that is too few to judge. BEB on G₀W₀'s levels is off by 9.7%.", "The rates, and the cross sections away from the peak, aren't checked.", "On 23 measured first photoelectron bands of transition metals' compounds (mostly closed shells), G₀W₀ is off by a mean of 0.25 eV (2.6%) and at most 0.7 eV, which passes the limit of 5% that was set beforehand. Their deeper levels aren't checked.", "On 16 measured polarisabilities (of hydrides, halides, three metallocenes and OsO4), ωB97M-V is off by a mean of 0.31 Å³ (3.6%), which passes the limit of 6% that was set beforehand, as do its trends. Its mean signed error is -2.2%, and its largest is 0.93 Å³. Its differences between related molecules are 11% off, and 23 of the 23 that are clearly not zero have the right sign."], "vertical_ionisation_energy_eV": {"ωB97M-V": 11.6, "PBE0-D3(BJ)": 11.43, "r²SCAN-D4": 11.23, "B2GP-PLYP-D3(BJ)": 11.42, "CCSD(T)": 11.32}, "Hartree–Fock_orbitals_[binding_eV,kinetic_eV,electrons]": [[13.1, 49.0, 2, "moved to the ionisation energy"], [13.9, 54.6, 2], [15.3, 65.1, 6], [17.1, 52.0, 4], [18.8, 66.3, 2], [19.8, 59.9, 4], [36.0, 83.2, 4], [37.3, 78.1, 2], [68.5, 56.5, 6], [113.8, 43.0, 2], [562.4, 794.7, 6]], "BEB_cross_section_Å²": {"12 eV": 0.0276, "15 eV": 0.293, "20 eV": 1.46, "30 eV": 3.88, "50 eV": 6.27, "70 eV": 7.14, "100 eV": 7.46, "200 eV": 6.57, "500 eV": 4.2, "1000 eV": 2.64}, "its_peak": {"eV": 100, "Å²": 7.46}, "BEB_rate_coefficient_for_Maxwellian_electrons_m³_per_s": {"kT = 2 eV": {"value": 4.9e-17, "with_the_methods'_highest_and_lowest_ionisation_energies": [4.9e-17, 5.8e-17]}, "kT = 3 eV": {"value": 5.9e-16, "with_the_methods'_highest_and_lowest_ionisation_energies": [5.9e-16, 6.5e-16]}, "kT = 5 eV": {"value": 5.4e-15, "with_the_methods'_highest_and_lowest_ionisation_energies": [5.4e-15, 5.7e-15]}, "kT = 10 eV": {"value": 3.7e-14, "with_the_methods'_highest_and_lowest_ionisation_energies": [3.7e-14, 3.8e-14]}}, "on_G₀W₀'s_levels": {"G₀W₀_levels_[binding_eV,kinetic_eV,electrons,make-up]": [[11.2, 46.1, 2, "56% Os 5d, 25% Os 6s"], [13.3, 58.9, 2, "97% O 2p"], [13.3, 66.9, 6, "98% O 2p"], [15.8, 54.4, 4, "53% O 2p, 46% Os 5d"], [16.0, 67.5, 2, "65% O 2p, 23% Os 5d"], [17.3, 60.1, 4, "54% O 2p, 36% Os 5d"], [30.3, 84.5, 4, "84% O 2s"], [31.3, 79.0, 2, "76% O 2s"], [60.2, 57.5, 2, "99% Os 5p", "DFT's"], [61.6, 56.3, 4, "95% Os 5p", "DFT's"], [101.8, 43.6, 2, "97% Os 5s", "DFT's"], [525.6, 793.9, 6, "100% O 1s", "DFT's"]], "BEB_cross_section_Å²": {"12 eV": 0.0588, "15 eV": 0.595, "20 eV": 2.3, "30 eV": 5.04, "50 eV": 7.7, "70 eV": 8.6, "100 eV": 8.84, "200 eV": 7.65, "500 eV": 4.83, "1000 eV": 3.01}, "its_peak": {"eV": 94, "Å²": 8.85}, "BEB_rate_coefficient_for_Maxwellian_electrons_m³_per_s": {"kT = 2 eV": 8.5e-17, "kT = 3 eV": 9.5e-16, "kT = 5 eV": 7.9e-15, "kT = 10 eV": 4.9e-14}, "agreement": "Its first level, at 11.25 eV, is 2% below ωB97M-V's vertical ionisation energy without its spin–orbit shift. Its peak is 19% above that on Hartree–Fock's levels, and its rate at kT = 3 eV is 60% above theirs."}, "in_ωB97M-V": {"dipole_moment_D": 0.0, "mean_polarisability_Å³": 6.5}, "atoms_in_ωB97X-D3(BJ)_Å": "Os 0.000 0.000 0.000; O 0.381 -1.633 0.095; O -1.526 0.478 -0.514; O 1.146 1.155 0.418", "run_times": ["ωB97X-D3(BJ) relaxations of a neutral species, with its vibrations, and its single points in four functionals and with spin–orbit coupling, and its ions at that structure, its Hartree–Fock orbitals and its dipole in small fields, in PySCF (4 atoms): 452 s on 4 vCPUs (AMD EPYC).", "ωB97X-D3(BJ) single points of a neutral and its cation, with the neutral's Hartree–Fock orbitals and G0W0 levels, in PySCF (4 atoms): 23 s on 4 vCPUs (AMD EPYC)."]}